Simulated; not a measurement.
{"formula": "Nb3Ir", "space_group": "Pm-3n", "property": "electron–phonon coupling and superconductivity", "method": {"name": "Harmonic phonons and their coupling to the electrons by linear response in r²SCAN, without spin–orbit coupling, and then the isotropic Eliashberg equations, with an assumed μ* of 0.13, the conventional value (arXiv:cond-mat/9604124), which we take at the phonons' root mean square energy", "program": "dft", "known_error": "In our tests on 39 superconductors it gave 0.3 to 5.5 times the measured transition temperature, and typically 1.3 times, on 20 its λ was typically 1.5 times the value inferred from experiment, and a few metals that hardly superconduct, or don't, got transitions of up to 12 K."}, "notes": ["The mesh of phonons stands for a supercell 15 Å wide. The electrons' smearing of 0.4 eV, with which the phonons were calculated, can hide a weak charge-density wave. For the sums over the Fermi surface, the phonons and their coupling were interpolated onto a much denser mesh.", "Spin–orbit coupling is left out, which may matter with Ir.", "Our own script gets the gap at 0 K, which is Δ and not 2Δ, from the isotropic transition by Mitrović's fit, the coherence length from that gap, and the penetration depth from λ and the plasma energy, as means over directions for a crystal without defects."], "caution": "Some of these results are doubtful; see the notes after them.", "structure": {"cell": {"a": 5.149}, "sites": [["Nb", "6c", 0.25, 0, 0.5], ["Ir", "2a", 0, 0, 0]], "relaxed_in": "r²SCAN", "starting_structure": "a measured one from the Crystallography Open Database"}, "values": {"electron_phonon_coupling_lambda": 0.48, "lambda_by_the_element_that_moves": {"Nb": 0.34, "Ir": 0.14}, "three_lowest_branches_share_of_lambda_percent": 9, "most_strongly_coupled_share_of_the_zone_that_gives_half_of_lambda_percent": 46, "superconducting_temperature_K": 1.2, "superconducting_temperature_at_other_mu_star_K": {"0.10": 2.1, "0.16": 0.58}, "superconducting_temperature_anisotropic_K": 1.3, "superconducting_temperature_by_mcmillans_formula_K": 1.3, "superconducting_temperature_by_allen_and_dynes_formula_K": 1.3, "superconducting_gap_meV": 0.18, "gap_spread_percent": 48, "london_penetration_depth_nm": 58, "coherence_length_nm": 350, "sommerfeld_coefficient_with_phonon_enhancement_mJ_per_K2_per_mol_of_formula_units": 7.5, "states_of_both_spins_at_fermi_level_per_eV_per_atom": 0.54, "plasma_energy_eV": 4.2, "root_mean_square_fermi_speed_1e6_m_per_s": 0.46, "coupling_weighted_logarithmic_mean_phonon_energy_meV": 18, "coupling_weighted_root_mean_square_phonon_energy_meV": 20, "lambda_times_mean_square_phonon_energy_meV2": 200, "phonon_energy_below_which_half_of_lambda_lies_meV": 18, "highest_phonon_energy_meV": 38}, "measured": ["The measured superconducting critical temperature is 1.7 K (quoted by Alekseevskii, Soviet Physics Uspekhi, 1968).", "Measured: superconducting temperature 1.7 K (A15, highest reported at stoichiometric composition).", "Measured: superconducting temperature 1.76 K (A15)."], "ground_state": {"method": "r²SCAN", "program": "dft", "energy_above_hull_meV_per_atom": 0, "magnetic_order": "none"}, "notes_on_the_results": {"notes": ["The anisotropic transition temperature is from equations that let the gap vary over the Fermi surface, and follow the density of states away from the Fermi level. At a quarter of that temperature, the middle 90% of the states at the Fermi level have gaps of 0.14 to 0.23 meV, a spread of 48% of their mean.", "With an eighth of the points on the mesh for the Fermi surface, λ comes out 2% lower, and the transition 0.1 K lower. The full mesh's density of states is within 3% of the converged one. The phonons' own mesh wasn't refined. The phonons were calculated directly at none of the wavevectors that would double the primitive cell, so an instability there could be missed."]}, "run_times": {"this_property": ["r²SCAN single point, 2 runs (8 atoms): 5 s (5×5×5 k-mesh) and 8 s (686 k-points) on 4 vCPUs (AMD EPYC).", "r²SCAN relaxation (8 atoms, 7×7×7 k-mesh, 2 steps): 7 s on 4 vCPUs (AMD EPYC).", "r²SCAN DFPT electron–phonon coupling with its ground state, Boltzmann resistivity and Eliashberg equations (8 atoms, 6×6×6 k-mesh, 3×3×3 q-mesh, 16×16×16 fine k- and q-mesh): 4.6 min on 60 vCPUs (Intel Xeon).", "Together these used 4.6 vCPU-hours."]}}